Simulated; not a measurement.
{"formula": "C10H8ClMnN3O2", "space_group": "P-1", "property": "Bader charges", "method": {"name": "r²SCAN+rVV10, with Bader's analysis of the density", "program": "our DFT code", "known_error": "In our tests on over 100 crystals, our DFT code's and VASP's mean charges of an element differed by 0.01 e in the median, and by about 0.3 e at most, in perchlorates, where our DFT code's match a calculation with all the electrons."}, "notes": ["Sites are numbered by element in the order of the structure's list, and are given only where an element's atoms differ by 0.05 e or more.", "A Bader charge is not an oxidation state: in a salt it's usually smaller, and in an alloy it also counts how the atoms share the space.", "Our own script averages the atoms' charges, and gives any maximum of the density on a bond between two like atoms of a non-metal or metalloid to those atoms.", "The remaining notes are on the crystal's structure and ground state.", "Without a U, the gap in r²SCAN+rVV10 of a compound with moments on an open d shell can be several times too narrow.", "r²SCAN+rVV10 can choose the wrong magnetic order, or give one to a crystal that really has none."], "values": {"mean_charges_e": {"Mn": 1.49, "C": 0.4, "O": -1.28, "N": -1.0, "H": 0.11, "Cl": -0.75}, "charges_of_unlike_sites_e": {"C1": 0.54, "C2": 0.49, "C3": -0.01, "C4": -0.01, "C5": 1.74, "C6": -0.03, "C7": 0.54, "C8": 0.4, "C9": 0.35, "C10": -0.02, "N1": -0.79, "N2": -1.35, "N3": -0.86, "H1": 0.12, "H2": 0.1, "H3": 0.1, "H4": 0.11, "H5": 0.09, "H6": 0.17, "H7": 0.06, "H8": 0.09}, "mean_basin_volumes_Å3": {"Mn": 11.2, "C": 9.5, "O": 17.5, "N": 12.1, "H": 6.2, "Cl": 32.1}}, "structure": {"cell": {"a": 7.767, "b": 8.437, "c": 9.013, "alpha": 91.5, "beta": 103.46, "gamma": 109.88}, "sites": [["Mn", "2i", 0.057, 0.1976, 0.118], ["C", "2i", 0.0596, 0.2264, 0.4605], ["C", "2i", 0.092, 0.7184, 0.6183], ["C", "2i", 0.1057, 0.2237, 0.6188], ["C", "2i", 0.22, 0.6639, 0.5637], ["C", "2i", 0.2297, 0.4774, 0.0249], ["C", "2i", 0.2566, 0.175, 0.6858], ["C", "2i", 0.2995, 0.1327, 0.4363], ["C", "2i", 0.3306, 0.6287, 0.6929], ["C", "2i", 0.3388, 0.6431, 0.9725], ["C", "2i", 0.357, 0.1303, 0.5935], ["O", "2i", 0.0826, 0.371, 0.9368], ["O", "2i", 0.297, 0.4525, 0.1599], ["N", "2i", 0.1231, 0.7163, 0.7708], ["N", "2i", 0.1541, 0.1791, 0.3701], ["N", "2i", 0.2686, 0.6623, 0.8139], ["H", "2i", 0.0276, 0.2614, 0.6892], ["H", "2i", 0.23, 0.6494, 0.447], ["H", "2i", 0.2928, 0.1694, 0.8086], ["H", "2i", 0.3369, 0.7484, 0.0446], ["H", "2i", 0.37, 0.096, 0.3583], ["H", "2i", 0.4476, 0.5836, 0.7098], ["H", "2i", 0.4767, 0.0929, 0.6423], ["H", "2i", 0.4859, 0.6533, 0.9893], ["Cl", "2i", 0.2379, 0.0241, 0.055]], "relaxed_in": "r²SCAN+rVV10", "starting_structure": "a measured one from the Crystallography Open Database"}, "ground_state": {"method": "r²SCAN+rVV10", "program": "our DFT code", "energy_above_hull_meV_per_atom": 226, "magnetic_order": "antiferromagnetic"}, "notes_on_the_results": {"notes": ["The basins leave out 3% of the cell, where the density is under 0.001 electrons per bohr³.", "The remaining notes are on the crystal's structure and ground state.", "Its volume ends 6% smaller than in the measured structure from which it began. The calculation leaves out thermal and zero-point expansion."]}, "run_times": {"this_property": ["Our DFT code, r²SCAN+rVV10 single point with Bader charges (50 atoms, 80 k-points, spin-polarised): 2.8 min on 16 vCPUs (AMD EPYC)."]}}